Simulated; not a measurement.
{"subject": "a clean grain boundary", "material": "Nb (bcc)", "boundary": "Σ3 (11-1)/(-1-15)[1-10] asymmetric tilt boundary", "method": "Plane-wave PAW DFT in our DFT code, at 0 K, without vibrations or spin–orbit coupling. The cell is a periodic bicrystal of 93 atoms, with two equivalent boundaries about 15 Å apart. r²SCAN relaxed its atoms (to 0.01 eV/Å, from a shaken start in place of the program's test for saddles) and its third vector, with the other two held at r²SCAN's bulk lattice. The boundary's energy is the bicrystal's excess over the perfect crystal, on the same k-points in the plane. The work of separation is the energy to part one boundary into two faces in the same repeat, so it has no plastic work and no larger reconstruction. The faces are as the cut leaves them, and may keep part of the boundary. r²SCAN relaxed the faces on a coarser mesh, and their energy is on the bicrystal's. The values in PBEsol and RPBE are single points on r²SCAN's structures, scaled evenly to each method's own bulk volume. The bicrystal's mesh has 54 k-points, a Gaussian smearing of 0.15 eV is extrapolated to none, and the smooth cutoff's middle is 450 eV in r²SCAN, 450 eV in PBEsol and 450 eV in RPBE. The search for lower electronic states was on for these energies.", "search": "Potentials only proposed the structures. 4,222 trials, many with annealing, varied the grains' slide and the boundary's number of atoms, in repeats of up to 2 coincidence cells. Most ran on the learned potential NEP89, and the learned potential PET-MAD ranked the best. The first two searches, which were independent, ended on the same energy. r²SCAN relaxed 5 candidates, and this is the lowest that ended soundly, or the simplest within 0.003 J/m² plus 0.7% of it. The cut is the weakest that the potential found among 78 flat and wavy ones, with the two weakest compared in r²SCAN.", "lab_check": "This sort missed its lab check, of clean boundaries in metals. The median of three of our higher-energy boundaries stood for a polycrystal. The energies were measured hot, and ours are at 0 K. Works of separation are unchecked.", "our_tests": "These are of samples from all our crystals. Of 62 boundaries searched again, about three times as long and from other seeds, 4 fell by 3 to 5% in energy and no other by over 1%. In 30, grains 1.7 times as thick changed the energy by 1.3% on average (at most 6.5%), and the excess volume by 0.03 Å (10% of its mean). Relaxing 13 again, with no symmetry and the program's own tolerances and test for saddles, left 12 within 0.5%, while one grain of the other transformed. On six, VASP's r²SCAN was within 3% of our DFT code's in the work of separation, and in the energy within 4%, or 0.003 J/m² for a twin of 0.02.", "doubts": ["Some of these results are doubtful; see the notes after them."], "geometry": {"disorientation_deg": 60.0, "lower_grain's_directions": {"x": "[1-10]", "y": "[-1-1-2]"}, "r²SCAN_lattice_constants_A": [3.303, 3.303, 3.303], "in_series": ["the misorientation of the (111) twin, on other planes through [1-10], at 70.5° (the plane's inclination to (111))"]}, "boundary_energy_J_m2": {"r²SCAN": 0.498, "PBEsol": 0.554, "RPBE": 0.493}, "work_of_separation_J_m2": {"r²SCAN": 4.59, "PBEsol": 4.81, "RPBE": 3.98}, "agreement": "The methods agree on the sign of the boundary's energy, and span 12% of r²SCAN's value. The methods agree on the sign of the work of separation, and span 18% of r²SCAN's value.", "r²SCAN_plain_faces": {"about": "r²SCAN relaxed the perfect crystal's slab, 14 Å thick or more and in its smallest repeat, at the flat cut on this plane that the potential found weakest. Where the grains' planes differ, it's the mean of their two slabs. The work to those faces is the work of that cleaving less the boundary's energy.", "work_of_cleaving_the_perfect_crystal_J_m2": 5.07, "work_of_separation_to_those_faces_J_m2": 4.57}, "r²SCAN_form": {"about": "A bond joins atoms within 3.99 Å. An atom is disturbed if its nearest shells, of twelve or more atoms, lie, as a root mean square, over a tenth of the shortest bond from their places in either grain. A hole's radius is the distance from its middle to the nearest nucleus. Counts are for one boundary.", "excess_volume_A3_per_A2": 0.06, "repeat_in_coincidence_cells": 1, "repeat's_area_A2": 56.7, "the_boundary's_plane_is": "no mirror or glide plane", "disturbed_atoms_per_nm2": 19.4, "net_bonds_missing_per_nm2": 0.0, "bonds_cut_in_separation_per_nm2": 61.7, "shortest_distances_A": {"bicrystal": {"Nb–Nb": 2.55}, "bulk": {"Nb–Nb": 2.86}}, "roomiest_hole's_radius_A": {"bicrystal": 1.99, "bulk": 1.85}}, "r²SCAN_sites": {"about": "The 12 most disturbed of the boundary's unlike sites, and then the bulk's.", "columns": ["element", "height_over_the_boundary_A", "in_each_repeat", "bonds", "shortest_bond_A", "mean_bond_A", "voronoi_volume_A3", "bader_charge_e"], "rows": [["Nb", 0.26, 1, 14, 2.55, 3.09, 17.6, -0.11], ["Nb", -0.75, 1, 12, 2.55, 2.96, 17.1, -0.24], ["Nb", -0.35, 1, 14, 2.8, 3.11, 19.2, 0.02], ["Nb", 0.49, 1, 14, 2.79, 3.06, 18.5, 0.08], ["Nb", -0.49, 1, 14, 2.85, 3.06, 18.5, 0.05], ["Nb", 0.7, 1, 16, 2.78, 3.22, 19.5, 0.06], ["Nb", 1.28, 1, 13, 2.62, 3.01, 17.5, -0.09], ["Nb", 1.41, 1, 14, 2.79, 3.07, 18.6, 0.07], ["Nb", -1.55, 1, 14, 2.86, 3.05, 18.3, 0.05], ["Nb", -1.38, 1, 15, 2.83, 3.15, 18.8, 0.02], ["Nb", -1.48, 1, 14, 2.6, 3.1, 17.7, -0.15], ["Nb", 2.15, 1, 14, 2.71, 3.07, 17.6, -0.07], ["Nb", "bulk", null, 14, 2.86, 3.05, 18.0, 0.0]]}, "r²SCAN_other_forms": [{"repeat_in_coincidence_cells": 2, "boundary_energy_J_m2": 0.582, "excess_volume_A3_per_A2": 0.07}], "r²SCAN_structure": {"about": "The relaxed bicrystal, in Cartesian Å. One boundary lies at z = 14.84, and the other at about -1.", "cell": [[4.672, 0.0, 0.0], [2.336, 12.138, 0.0], [2.336, 1.664, 29.677]], "atoms": ["Nb 5.84 8.71 0.02", "Nb 1.17 0.68 0.08", "Nb 5.84 6.08 0.87", "Nb 3.50 10.11 1.01", "Nb 3.50 2.03 1.04", "Nb 3.50 7.41 1.87", "Nb 1.17 3.39 1.88", "Nb 5.84 11.44 2.05", "Nb 3.50 4.75 2.79", "Nb 5.84 8.74 2.88", "Nb 1.17 0.65 2.94", "Nb 5.84 6.09 3.75", "Nb 3.50 2.05 3.83", "Nb 3.50 10.06 3.89", "Nb 1.17 3.42 4.72", "Nb 3.50 7.39 4.79", "Nb 5.84 11.43 4.83", "Nb 3.50 4.75 5.70", "Nb 1.17 0.68 5.73", "Nb 5.84 8.72 5.77", "Nb 3.50 2.06 6.66", "Nb 5.84 6.07 6.69", "Nb 3.50 10.07 6.71", "Nb 5.84 3.42 7.61", "Nb 5.84 11.45 7.64", "Nb 3.50 7.39 7.67", "Nb 1.17 0.70 8.54", "Nb 3.50 4.75 8.58", "Nb 5.84 8.72 8.65", "Nb 3.50 2.08 9.48", "Nb 3.50 10.09 9.55", "Nb 5.84 6.05 9.62", "Nb 5.84 11.48 10.44", "Nb 5.84 3.40 10.49", "Nb 3.50 7.39 10.58", "Nb 1.17 0.70 11.32", "Nb 5.84 8.75 11.49", "Nb 3.50 4.72 11.50", "Nb 3.50 10.11 12.33", "Nb 3.50 2.03 12.36", "Nb 5.84 6.05 12.51", "Nb 5.84 11.46 13.29", "Nb 5.84 3.43 13.36", "Nb 3.50 7.34 13.46", "Nb 1.17 0.93 14.09", "Nb 5.84 8.81 14.35", "Nb 3.50 4.46 14.49", "Nb 3.50 10.73 15.10", "Nb 5.84 6.14 15.33", "Nb 3.50 1.39 15.54", "Nb 3.50 8.32 16.12", "Nb 5.84 3.50 16.25", "Nb 5.84 10.72 16.63", "Nb 3.50 5.75 16.99", "Nb 8.18 13.01 17.18", "Nb 5.84 8.04 17.61", "Nb 3.50 3.11 17.81", "Nb 3.50 10.33 18.21", "Nb 5.84 5.35 18.52", "Nb 5.84 12.57 18.77", "Nb 3.50 7.59 19.18", "Nb 5.84 2.66 19.41", "Nb 5.84 9.85 19.80", "Nb 3.50 4.86 20.11", "Nb 8.18 12.13 20.39", "Nb 5.84 7.11 20.76", "Nb 3.50 2.17 21.05", "Nb 3.50 9.43 21.37", "Nb 5.84 4.38 21.68", "Nb 5.84 11.63 22.00", "Nb 3.50 6.69 22.29", "Nb 5.84 1.68 22.66", "Nb 5.84 8.94 22.94", "Nb 3.50 3.95 23.24", "Nb 8.18 11.14 23.64", "Nb 5.84 6.21 23.87", "Nb 5.84 13.37 24.27", "Nb 3.50 8.45 24.53", "Nb 5.84 3.47 24.84", "Nb 5.84 10.69 25.24", "Nb 3.50 5.76 25.44", "Nb 8.18 12.93 25.86", "Nb 5.84 8.05 26.06", "Nb 3.50 3.09 26.42", "Nb 8.18 10.30 26.80", "Nb 5.84 5.49 26.93", "Nb 5.84 12.41 27.51", "Nb 3.50 7.67 27.72", "Nb 5.84 3.07 27.95", "Nb 5.84 9.34 28.56", "Nb 3.50 4.99 28.70", "Nb 8.18 12.87 28.96", "Nb 5.84 6.46 29.59"]}, "notes_on_the_results": {"doubts": ["With all its atoms free, the cleaved cell's thin grains or its second boundary changed, and r²SCAN's work of separation was 4.59 J/m². So the half of it around that boundary was held, which can leave the work a few per cent high.", "In r²SCAN the cleaved cell is spin-polarised."]}, "run_times": ["search for the boundary's low forms, on the learned potential NEP89 (in LAMMPS) and the learned potential PET-MAD, 2 runs: 757 to 789 s each on 16 vCPUs (AMD EPYC, Intel Xeon).", "r²SCAN relaxation of the bulk, in our DFT code (1 atoms): 16 s on 16 vCPUs (AMD EPYC).", "r²SCAN relaxation of one form of the boundary, with single points of it and of the perfect crystal, in our DFT code, 3 runs (82 to 93 atoms): 224 to 552 s each on 16 vCPUs (AMD EPYC, AMD EPYC 9R45, Intel Xeon).", "r²SCAN relaxation of one form of the boundary, with single points of it and of the perfect crystal, in our DFT code, 2 runs (166 to 168 atoms): 707 to 928 s each on 32 vCPUs (AMD EPYC, Intel Xeon).", "r²SCAN single points of the bicrystal and the perfect crystal, in our DFT code, 2 runs (93 to 166 atoms): 90 to 141 s each on one H100.", "search for the weakest cut, on the learned potential PET-MAD, 2 runs (93 atoms): 51 to 69 s each on 16 vCPUs (AMD EPYC).", "r²SCAN relaxation and single point of the cleaved cell, in our DFT code, 5 runs (45 to 93 atoms): 34 to 144 s each on one H100.", "PBEsol relaxation of the bulk, in our DFT code (1 atoms): 12 s on 16 vCPUs (AMD EPYC).", "PBEsol single points of the bicrystal and the perfect crystal, in our DFT code (93 atoms): 55 s on one H100.", "PBEsol single point of the cleaved cell, in our DFT code (93 atoms): 33 s on one H100.", "RPBE relaxation of the bulk, in our DFT code (1 atoms): 12 s on 16 vCPUs (AMD EPYC).", "RPBE single points of the bicrystal and the perfect crystal, in our DFT code (93 atoms): 87 s on one H100.", "RPBE single point of the cleaved cell, in our DFT code (93 atoms): 33 s on one H100.", "search for the perfect crystal's weakest flat cut, on the learned potential PET-MAD (15 atoms): 27 s on 8 vCPUs (AMD EPYC).", "r²SCAN relaxation and single point of the cleaved cell, in our DFT code (15 atoms): 254 s on 8 vCPUs (AMD EPYC)."]}